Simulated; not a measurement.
{"formula": "KBe2F5", "space_group": "C2", "property": "refractive index and optical absorption", "method": {"name": "r²SCAN by independent particles, moved to HSE06's gap, without excitons, local fields, phonons or spin–orbit coupling", "program": "dft", "known_error": "In our tests on 54 crystals with direct gaps over 1.2 eV, it missed the refractive index measured below the gap by 3% on average, while Abbe numbers were about a quarter too high, and absorption near the edge was often only half the measured."}, "notes": ["The onsets rest on HSE06's gap, which is too narrow in such halides, and leave out excitons, which lower a real edge and so take back part of that error. In our tests on five, that gap lay from 1.5 eV under the measured edge of absorption to 0.3 above it.", "The remaining notes are on the crystal's structure and ground state.", "The gap of a halide in r²SCAN is typically 25 to 35% too narrow, by our tests."], "values": {"refractive_index_at_long_wavelengths": 1.34, "electronic_permittivity": 1.8, "refractive_index_at_589_nm": 1.35, "birefringence_at_long_wavelengths": 0.002, "birefringence_at_589_nm": 0.002, "abbe_number": 140, "onset_of_direct_absorption_at_1_per_μm_eV": 9.87, "onset_above_band_gap_eV": 0.13, "onset_of_direct_absorption_at_10_per_μm_eV": 10.96, "direct_absorption_at_589_nm_per_μm": 0, "efficiency_of_an_ideal_solar_cell_0.5_μm_thick_by_direct_absorption_percent": 0.0}, "structure": {"cell": {"a": 8.025, "b": 4.394, "c": 5.893, "beta": 95.03}, "sites": [["K", "2a", 0, 0, 0], ["Be", "4c", 0.1655, 0.5732, 0.5943], ["F", "2b", 0, 0.7405, 0.5], ["F", "4c", 0.1612, 0.4733, 0.8347], ["F", "4c", 0.1891, 0.3076, 0.4234]], "relaxed_in": "r²SCAN", "starting_structure": "a calculated one from the Alexandria database"}, "ground_state": {"method": "r²SCAN", "program": "dft", "energy_above_hull_meV_per_atom": 0, "magnetic_order": "none"}, "notes_on_the_results": {"notes": ["Every transition is moved up by 1.39 eV, which makes the least direct gap 9.75 eV, as in HSE06. That is also its band gap, to within 0.02 eV.", "The transition across r²SCAN's least direct gap, at Γ, is weak: its Kane energy 2|p|²/m is 0.73 eV, as a mean over polarisations. The first transition at that point whose mean Kane energy is 1 eV or more lies 0.12 eV higher.", "Some polarisation reaches 1 per μm at 9.78 eV, and at 10.26 eV all of them do, a spread of 0.48 eV. The first polarisation lies along b and the last at 8° from c, 90° apart.", "Up to 17 eV, the mean ε₂, smoothed by 0.1 eV, has peaks of 1.3 at 14.3 eV and 1.0 at 16.7 eV."]}, "run_times": {"this_property": ["HSE06 single point with band energies (8 atoms, 64 k-points, bands at 5 k-points): 7 s on 16 vCPUs (AMD EPYC).", "r²SCAN single point with independent-particle optics (8 atoms, 160 k-points, 80-point k-mesh for the optics, 53 bands, k·p interpolation between the k-points): 29 s on 4 vCPUs (AMD EPYC).", "r²SCAN single point with independent-particle optics (8 atoms, 160 k-points, 1 k-point for the optics, 20 empty bands): 13 s on 4 vCPUs (AMD EPYC).", "Together these used 4.7 vCPU-minutes."]}}